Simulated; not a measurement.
{"formula": "Mg3Ir", "space_group": "P6_3cm", "property": "surface energy and work function", "of": {"face": "(1 0 -1 0)", "termination": "Mg, with MgIr at 0.28 Å, Mg at 0.57 Å and Mg3Ir at 2.53 Å beneath it as cut"}, "method": {"name": "r²SCAN on a slab", "program": "dft", "known_error": "In our r²SCAN tests, work functions were 0.2 eV too low on average and up to 0.7 (37 faces of 16 crystals), and five elements' mean surface energies within 21% of measurement; compounds' are untested."}, "notes": ["The surface stress is rough: in our test on one face of a metal, it went from 0.8 to 1.9 N/m with the mesh and the thickness.", "The cut breaks 24.8 Mg–Mg (2.98 to 3.42 Å) and 12.4 Mg–Ir (2.66 to 2.74 Å) bonds per nm², for the two new faces together.", "The slab is bare and stoichiometric. A learned potential (PET-OMat) chose its cut and starting positions, from which r²SCAN relaxed it. A reconstruction may have been missed, and no other thickness was tried.", "The values leave out spin–orbit coupling."], "values": {"surface_energy_J_per_m2": 1.18, "work_function_eV": 3.82, "tensile_surface_stress_averaged_over_directions_N_per_m": 0.7, "outer_atoms_move_out_from_slab_middle_A": {"Mg": -0.11}}, "structure": {"cell": {"a": 7.856, "c": 8.204}, "sites": [["Mg", "2a", 0, 0, 0], ["Mg", "4b", "1/3", "2/3", 0.1095], ["Mg", "6c", 0.2872, 0, 0.2368], ["Mg", "6c", 0.3714, 0, 0.8961], ["Ir", "6c", 0.3282, 0, 0.567]], "relaxed_in": "r²SCAN", "starting_structure": "a calculated one from the Materials Project", "slab": {"atoms": 48, "thickness_A": 13.6, "surface_cell": {"a": 7.86, "b": 8.2, "gamma": 90.0}}}, "ground_state": {"method": "r²SCAN", "program": "dft", "energy_above_hull_meV_per_atom": 0, "magnetic_order": "none"}, "run_times": {"this_property": ["The learned potential PET-OMat, first guess at the structure, which DFT may not use (24 atoms): 11 s on 4 vCPUs (AMD EPYC).", "The learned potential PET-OMat, screening and relaxations of candidate slabs, 4 runs: from 97 s (at most 112 atoms, 1 face) to 7.2 min (at most 112 atoms, 9 faces) on 16 vCPUs (AMD EPYC), summing to 13 min.", "r²SCAN relaxation in a fixed cell, 4 runs (cell with vacuum): from 36 s (48 atoms, 25 k-points, 4 steps) to 5.1 min (96 atoms, 12 k-points, 5 steps) on 16 vCPUs (AMD EPYC), summing to 7.7 min.", "r²SCAN single point, 8 runs: from 25 s (24 atoms, 392 k-points) to 3.2 min (96 atoms, 20 k-points, cell with vacuum) on 16 vCPUs (AMD EPYC), summing to 12 min.", "Together these used 8.9 vCPU-hours.", "These runs were for 4 cuts of its faces together."]}}